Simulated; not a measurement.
{"series": "Capture at the levels of B_Si–Si_i in silicon", "what_changes": "the charge", "about": "These values are gathered from the members' own records, and the series may have further members that aren't given here. A pair of members is compared in the methods that have both. The methods disagree on it if two put it in opposite orders, each by more than any stated margin, and it's otherwise too close to tell if one is within that margin. Signs are counted likewise. A percentage is null where the mean size is within the margin. Agreement between methods doesn't show that they're right.", "quantities": [{"quantity": "the level above the valence band, in eV", "methods_and_checks": ["DFT, in supercells of 120 to 224 sites, with the screened hybrid HSE06, r²SCAN with 1/ε∞ of exact exchange (DD-r²SCAN), the middle-range hybrid HISS and plain r²SCAN. Each has its own band edges and its own curves, along the line between the two charges' minima. A small v is a vacancy. HSE06's levels passed their lab check, missing 55 measured ones, mostly in Si, Ge and GaN, by 0.13 eV on average (10% of the gap), while HISS's and r²SCAN's failed it. HSE06's differences within a host missed by 0.14 eV, nearly their own mean size, its only three in oxides were about 0.4 eV too shallow, and no gate oxide or silicon nitride was checked."], "members": [{"member": "(+1/0)", "note": "0 is never the stable charge. Its own record has further notes.", "HSE06": 0.98, "DD-r²SCAN": 0.89, "HISS": 1.1, "r²SCAN": 0.7}, {"member": "(0/-1)", "note": "0 is never the stable charge.", "DD-r²SCAN": 0.81, "HISS": 1.01}]}, {"quantity": "the mean of the two charges' relaxation energies, in eV", "methods_and_checks": ["DFT, in supercells of 120 to 224 sites, with the screened hybrid HSE06, r²SCAN with 1/ε∞ of exact exchange (DD-r²SCAN), the middle-range hybrid HISS and plain r²SCAN. Each has its own band edges and its own curves, along the line between the two charges' minima. A small v is a vacancy. These missed their lab check: 20 in HSE06, mostly in GaN, were too large by 0.17 eV on average (53% of their mean), as an offset and not a factor, though changes within a host were good to 28%."], "members": [{"member": "(+1/0)", "note": "0 is never the stable charge. Its own record has further notes. HSE06's, DD-r²SCAN's, HISS's and r²SCAN's rest on an extended curve."}, {"member": "(0/-1)", "note": "0 is never the stable charge.", "HSE06": 0.25, "DD-r²SCAN": 0.23, "HISS": 0.28, "r²SCAN": 0.2}]}, {"quantity": "the classical barrier to capturing an electron, in eV, where the level is in the gap and the curves give one under 2.5", "methods_and_checks": ["DFT, in supercells of 120 to 224 sites, with the screened hybrid HSE06, r²SCAN with 1/ε∞ of exact exchange (DD-r²SCAN), the middle-range hybrid HISS and plain r²SCAN. Each has its own band edges and its own curves, along the line between the two charges' minima. A small v is a vacancy. These missed their lab check: half of 16 in HSE06 were 0.12 to 2.3 eV where the measured activation energy is under 0.09, so a high one doesn't show that the real capture is slow."], "members": [{"member": "(+1/0)", "note": "0 is never the stable charge. Its own record has further notes. HSE06's, DD-r²SCAN's, HISS's and r²SCAN's rest on an extended curve."}, {"member": "(0/-1)", "note": "0 is never the stable charge. HSE06's rests on an extended curve.", "HSE06": 0.01, "DD-r²SCAN": 0.02, "HISS": 0.02, "r²SCAN": 0.0}]}, {"quantity": "the classical barrier to capturing a hole, in eV, where the level is in the gap and the curves give one under 2.5", "methods_and_checks": ["DFT, in supercells of 120 to 224 sites, with the screened hybrid HSE06, r²SCAN with 1/ε∞ of exact exchange (DD-r²SCAN), the middle-range hybrid HISS and plain r²SCAN. Each has its own band edges and its own curves, along the line between the two charges' minima. A small v is a vacancy. These missed their lab check: half of 16 in HSE06 were 0.12 to 2.3 eV where the measured activation energy is under 0.09, so a high one doesn't show that the real capture is slow."], "members": [{"member": "(+1/0)", "note": "0 is never the stable charge. Its own record has further notes.", "DD-r²SCAN": 0.09, "r²SCAN": 0.0}, {"member": "(0/-1)", "note": "0 is never the stable charge. HSE06's, DD-r²SCAN's, HISS's and r²SCAN's rest on an extended curve."}]}]}